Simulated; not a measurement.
{"formula": "NiTaSbO6", "space_group": "P4_2/mnm", "property": "random alloy", "of": {"alloy": "Ni(Ta1-xSbx)2O6", "x": 0.5}, "method": {"name": "r²SCAN+U (U = 2.4 eV on Ni) on a special quasirandom cell of 72 atoms, at 0 K and without the entropy of mixing; the gap is HSE06's without spin–orbit coupling, from that cell's highest filled level to its lowest empty one", "program": "The DFT code, and icet 4.0 for the arrangement", "known_error": "In our tests on 44 magnetic insulators of 3d metals, HSE06 missed the measured gap, mostly an edge of absorption, by 0.7 eV on average, and was usually too wide."}, "notes": ["The gap is that of one small arrangement, whose outermost levels may lie on a few atoms, so it can differ in a larger cell.", "r²SCAN+U can choose the wrong magnetic order for an end member, or give one to a crystal that really has none.", "Spin–orbit coupling is left out, which may narrow the gap.", "The distances are means over each shared site's 6 nearest atoms.", "Our list of phases has no other structure of this formula, so none was compared."], "structure": {"cell": {"a": 4.701, "c": 9.184}, "sites": [["Ni", "2a", 0, 0, 0], [{"Ta": 0.5, "Sb": 0.5}, "4e", 0, 0, 0.3312], ["O", "4f", 0.3103, 0.3103, 0], ["O", "8j", 0.2993, 0.2993, 0.3262]], "relaxed_in": "r²SCAN+U", "starting_structure": "one between the relaxed NiTa2O6 and NiSb2O6, both begun in the structure of NiTa2O6, which is a measured one from the Crystallography Open Database"}, "values": {"band_gap_eV": 4.17, "mixing_energy_meV_per_atom": 5.0, "interaction_parameter_eV_per_shared_site": 0.09, "formation_energy_eV_per_atom": -2.202, "net_spin_moment_μB_per_atom": 0.0, "mean_sizes_of_spin_moments_in_atomic_spheres_μB": {"Ni": 1.71}, "density_g_per_cm3": 7.48, "volume_Å3_per_atom": 11.28, "volume_above_vegards_law_percent": 0.2, "mean_nearest_neighbour_distances_Å": {"Ta–O": 1.99, "Sb–O": 1.99}}, "ground_state": {"method": "r²SCAN+U", "program": "dft", "energy_above_hull_meV_per_atom": 5}, "notes_on_the_results": {"notes": ["The cell's spins were started in the antiferromagnetic order that was found for NiSb2O6. No other start was tried, so a lower state may exist, and a real alloy's spins may be disordered. The mixing energy is taken from each end member's own lowest state, which for NiTa2O6 is antiferromagnetic.", "The structure is the supercell's average, in NiTa2O6's symmetry, and the atoms lie up to 0.06 Å from its sites. A learned potential took the relaxation's first steps, and DFT finished it.", "The formation energy is relative to Ni's fitted energy, rhombohedral Sb, bcc Ta and O₂'s fitted energy."]}, "run_times": {"this_property": ["r²SCAN+U single point, 19 runs: from 7 s (18 atoms, 75 k-points, light settings) to 1.9 min (18 atoms, 192 k-points, spin-polarised) on 4 vCPUs, summing to 7.8 min.", "r²SCAN+U single point, 10 runs (spin-polarised): from 9 s (36 atoms, 32 k-points, light settings) to 3.8 min (72 atoms, 4×4×4 k-mesh) on 16 vCPUs (AMD EPYC), summing to 7.0 min.", "r²SCAN+U single point (36 atoms, 96 k-points, spin-polarised): 4 s on one H100 GPU.", "r²SCAN+U relaxation, 2 runs (18 atoms, spin-polarised): 14 s (36 k-points, 2 steps) and 24 s (75 k-points, 5 steps) on 4 vCPUs.", "r²SCAN+U relaxation, 5 runs (spin-polarised): from 11 s (18 atoms, 75 k-points, 6 steps) to 3.5 min (72 atoms, 3×3×3 k-mesh, 5 steps) on 16 vCPUs (AMD EPYC), summing to 5.0 min.", "r²SCAN+U single point with band energies, 2 runs (36 atoms, 96 k-points, spin-polarised): 5 s (bands at 15 k-points) and 6 s (bands at 54 k-points) on one H100 GPU.", "r²SCAN+U single point with band energies, 5 runs (spin-polarised): from 29 s (36 atoms, 24 k-points, bands at 13 k-points) to 8.5 min (72 atoms, 4×4×4 k-mesh, bands at 68 k-points) on 16 vCPUs (AMD EPYC), summing to 16 min.", "r²SCAN+U+SOC single point with band energies (36 atoms, 24 k-points, bands at 13 k-points): 19 s on one H100 GPU.", "The learned potential PET-OMat, first guess at the structure, which DFT may not use (18 atoms): 8 s on 4 vCPUs (AMD EPYC).", "The learned potential PET-OMat, relaxations of the shaken end members, with the choice of their supercell (72 atoms): 32 s on 4 vCPUs (Intel Xeon).", "icet and the learned potential PET-OMat, search for a special quasirandom structure, and its relaxation to start DFT from (72 atoms): 32 s on 4 vCPUs (Intel Xeon).", "HSE06 single point (72 atoms, 8 k-points, spin-polarised): 2.7 min on 32 vCPUs (AMD EPYC).", "Together these used 9.6 vCPU-hours and 34 s of an H100.", "Of these, the runs added for a random alloy's supercell (methods run: r²SCAN+U, a learned potential, HSE06) used 9.5 vCPU-hours and 15 s of an H100.", "A calculation may also rest on runs that weren't added for it.", "Its runs, timed or not, include those on its pure end members."]}}